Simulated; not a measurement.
{"formula": "YAlO3", "space_group": "Pnma", "property": "the electronic and static permittivities, Born charges and optical vibrations at Γ", "method": {"name": "a repeat of the dielectric response, starting from the crystal as relaxed in r²SCAN", "program": "VASP 6.6.1", "run_in": "r²SCAN", "the_first_calculation_was_run_in": "r²SCAN", "as_run": ["VASP calculated the response to a field from finite fields, and the vibrations at Γ from displacements in r²SCAN, for the crystal as our DFT code relaxed it."], "by_quantity": ["birefringence: r²SCAN, of the electrons alone, at long wavelengths; in size", "refractive index: r²SCAN, of the electrons alone, at long wavelengths"], "the_first_calculation_in_general": "Perturbation theory gives the electronic permittivity and, except in most magnets, the Born charges. Where it can't take the ground state's functional, another stands in. Harmonic vibrations give the ions' part. Against measurements, r²SCAN's electronic permittivity was typically 5% off (HSE06's 2%), at worst 31% high or 66% low, and the top frequency 3%. Across 120 crystals, r²SCAN's static permittivity was typically 4% off below 20, and 21% above. Our DFT code gives the electrons' response and force constants. A repeat uses VASP. Our own scripts take slopes where runs give only forces or Berry phases, impose symmetry and sum rules, find the modes, and apply Gonze and Lee's formulas.", "caveats": ["VASP's response to a field is on a fixed k-mesh, and unlike our DFT code's has no test of its own error."]}, "notes": ["VASP calculated the response to a field from finite fields, and the vibrations at Γ from displacements in r²SCAN, for the crystal as our DFT code relaxed it.", "VASP's response to a field is on a fixed k-mesh, and unlike our DFT code's has no test of its own error. We set its finite fields up to 2.5 times as strong as those from which VASP warns of tunnelling."], "structure": {"cell": {"a": 5.326, "b": 7.378, "c": 5.18}, "sites": [["Y", "4c", 0.0528, 0.25, 0.4879], ["Al", "4a", 0, 0, 0], ["O", "4c", 0.4783, 0.25, 0.584], ["O", "8d", 0.2066, 0.5443, 0.7063]], "relaxed_in": "r²SCAN", "starting_structure": "a calculated one from the Materials Project"}, "values": {"electronic_permittivity": 3.83, "static_permittivity": 16.5, "refractive_index": 1.958, "birefringence": 0.031, "lowest_optical_vibration_at_Γ_in_cm⁻¹": 130, "highest_vibration_at_Γ_without_the_longitudinal_shift_in_cm⁻¹": 738, "highest_vibration_at_Γ_with_the_longitudinal_shift_in_cm⁻¹": 763}, "notes_on_the_results": {"notes": ["Electronic permittivity ε∞, with the ions held: 3.84 along a, 3.77 along b and 3.89 along c, with a mean of 3.83. Well below the gap and above the vibrations, the mean gives a refractive index of 1.958, and the birefringence is 0.031.", "Born charges in e, as means over directions: Y +3.86, Al +2.95, O1 −2.28 (principal values −2.53, −2.32 and −1.98), O2 −2.27.", "Static permittivity, with the ions free and the cell held: 16.0 along a, 16.3 along b and 17.3 along c, with a mean of 16.5. Of the 12.7 that the ions add to the mean, 2.70 comes from the vibration at 236 cm⁻¹ (kinetic energy 45% O, 42% Y and 13% Al), 2.69 from that at 225 cm⁻¹ (53% O, 37% Y and 10% Al) and 2.17 from that at 253 cm⁻¹ (46% Y, 39% O and 15% Al). The lowest vibration that adds 0.1 or more is at 165 cm⁻¹ (83% Y and 12% Al), and adds 0.22. The polar vibrations' mean frequency, weighted by what each adds and taken over inverse squares, is 270 cm⁻¹.", "Optical vibrations at Γ, without the longitudinal shift, run from 130 to 738 cm⁻¹, and number 57. The lowest one's kinetic energy is 89% Y, and the highest one's 100% O. With the field that a long polar wave brings, the highest frequency in any direction is 763 cm⁻¹, and that vibration's kinetic energy is 63% O and 33% Al."]}, "run_times": {"this_calculation": ["VASP, r²SCAN finite-field permittivity and Born charges with their ground state (20 atoms, 48 k-points): 22 min on 16 vCPUs (Intel Xeon).", "VASP, r²SCAN forces in one displaced cell for Γ phonons, 17 runs (20 atoms, 54 k-points): 74 s to 2.8 min each on 16 vCPUs, summing to 33 min.", "Together these used 15 vCPU-hours."]}}